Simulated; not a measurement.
{"formula": "Li4IrO5", "space_group": "P-1", "property": "refractive index and optical absorption", "method": {"name": "r²SCAN by independent particles, moved to HSE06's gap, without excitons, local fields, phonons or spin–orbit coupling", "program": "dft", "known_error": "We have no test on magnets, and in our tests on 54 other crystals with direct gaps over 1.2 eV, it missed the refractive index measured below the gap by 3% on average."}, "notes": ["Spin–orbit coupling, which is left out, may change the gap and this spectrum.", "The onsets share the error of HSE06's gap. In our one test on a magnet of a 4d or 5d metal HSE06's gap was about 2 eV wider than the measured one, and in 44 magnetic insulators of 3d metals it missed by 0.7 eV on average.", "The remaining notes are on the crystal's structure and ground state.", "With spin–orbit coupling a gap in r²SCAN is usually too narrow, so it needn't be nearer the real one than the gap without.", "The magnetic orders were compared without spin–orbit coupling, which is strong on Ir, and can change which is lowest.", "r²SCAN can choose the wrong magnetic order, or give one to a crystal that really has none."], "caution": "Some of these results are doubtful; see the notes after them.", "structure": {"cell": {"a": 5.036, "b": 5.068, "c": 7.695, "alpha": 108.48, "beta": 101.61, "gamma": 101.18}, "sites": [["Li", "1a", 0, 0, 0], ["Li", "1f", 0.5, 0, 0.5], ["Li", "2i", 0.0753, 0.1964, 0.6923], ["Li", "2i", 0.1976, 0.3928, 0.3949], ["Li", "2i", 0.28, 0.5994, 0.1016], ["Ir", "2i", 0.3928, 0.788, 0.7869], ["O", "2i", 0.0694, 0.6062, 0.8451], ["O", "2i", 0.1644, 0.8093, 0.5678], ["O", "2i", 0.2741, 0.011, 0.2515], ["O", "2i", 0.3689, 0.1759, 0.9573], ["O", "2i", 0.4478, 0.428, 0.6633]], "relaxed_in": "r²SCAN", "starting_structure": "a guess, made by putting other elements into another crystal's structure, and relaxing or resizing it with learned potentials"}, "values": {"refractive_index_at_long_wavelengths": 2.43, "electronic_permittivity": 5.92, "refractive_index_at_589_nm": 3.0, "refractive_index_at_589_nm_by_polarisation": {"at 22° from b": 2.72, "at 54° from a": 3.01, "at 38° from c": 3.24}, "birefringence_at_long_wavelengths": 0.204, "birefringence_at_589_nm": 0.517, "abbe_number": null, "onset_of_direct_absorption_at_1_per_μm_eV": 2.18, "onset_above_band_gap_eV": 0.06, "onset_of_direct_absorption_at_10_per_μm_eV": 2.26, "direct_absorption_at_589_nm_per_μm": 0, "efficiency_of_an_ideal_solar_cell_0.5_μm_thick_by_direct_absorption_percent": 18.3}, "ground_state": {"method": "r²SCAN", "program": "dft", "energy_above_hull_meV_per_atom": 0, "magnetic_order": "antiferromagnetic"}, "notes_on_the_results": {"notes": ["Every transition is moved up by 1.23 eV, which makes the least direct gap 2.18 eV, as in HSE06. The band gap in HSE06 is 2.12 eV, and without phonons nothing is absorbed between the two.", "The transition across r²SCAN's least direct gap is weak: its Kane energy 2|p|²/m is 0.02 eV, as a mean over polarisations. No transition at that point up to 3.0 eV higher has a mean Kane energy of 1 eV. But absorption is strong just above that gap, so the transition across the least direct gap doesn't describe the edge.", "The polarisations' onsets lie close together: their spread, from where one reaches 1 per μm to where all do, is 0.05 eV.", "Up to 9 eV, the mean ε₂, smoothed, has peaks of 6.5 at 2.6 eV and 8.2 at 3.8 eV.", "The mean index rises by 0.5142 from 656 to 486 nm, for an Abbe number of 3.9, which doesn't count, since the crystal absorbs at or near those wavelengths.", "Sunlight (AM1.5G) offers 12.1 mA/cm² above the band gap of 2.12 eV, of which a film 500 nm thick on a mirror, with no reflection at its front, absorbs 10.9. With only the radiative loss of a perfect absorber with that gap, a film's efficiency would be 18.3%. That is as uncertain as the absorption near the edge.", "The shift exceeds the gap that it corrects, so the strength of the absorption near the edge is uncertain. Where that absorption is strong, the index is uncertain too, even at long wavelengths. In a magnet one shift for all transitions is crude, and those within an ion's own shell, which colour many such crystals, are missing. If p, d or f levels of Ir form a band edge, spin–orbit coupling mixes them, which can brighten a weak or forbidden transition, though not one that parity forbids.", "The remaining notes are on the crystal's structure and ground state.", "Without a U, the gap in r²SCAN of a compound with moments on an open d shell can be several times too narrow."]}, "run_times": {"this_property": ["HSE06 single point with band energies (40 atoms, 24 k-points, bands at 5 k-points, spin-polarised): 5.7 min on 16 vCPUs (AMD EPYC).", "r²SCAN single point with independent-particle optics, 2 runs (40 atoms, 120 k-points, spin-polarised): 57 s (1 k-point for the optics, 68 empty bands) and 29 min (110 empty bands) on 16 vCPUs (AMD EPYC).", "Together these used 9.6 vCPU-hours."]}}